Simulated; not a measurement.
{"formula": "La2Rh4CuSn3", "space_group": "P-4m2", "property": "Mössbauer parameters", "of": {"nucleus": "119Sn"}, "method": {"name": "r²SCAN", "program": "dft", "known_error": "In our tests its isomer shifts missed 27 measured ones by 0.12 mm/s on average, and its splittings were typically a quarter off, and too large for tin(II)."}, "notes": ["The parameters are for atoms at rest. Velocities are for the γ ray of 23.87 keV. The splitting has the sign of eQVzz, for the excited level's tabulated quadrupole moment Q of −132 mb (Stone, IAEA, INDC(NDS)-0833, 2021). A site's number counts its element's sites in the structure's order.", "The isomer shift is against CaSnO₃ or SnO₂, from the density at the nucleus by a straight line that is fitted to the measured shifts of 27 sites. How well it ranks similar crystals hasn't been tested.", "Spin–orbit coupling is left out, which can move the gradients at and beside Sn. In our tests it moved some heavy elements' by next to nothing, and Bi's in Bi₂Se₃ by over half."], "values": {"sites": {"Sn1": {"isomer_shift_mm_per_s": 1.76, "quadrupole_splitting_mm_per_s": 0.75, "Vzz_1e21_V_per_m2": -9.06, "asymmetry": 0, "Vzz_axis": "along c"}, "Sn2": {"isomer_shift_mm_per_s": 1.67, "quadrupole_splitting_mm_per_s": 0.54, "Vzz_1e21_V_per_m2": -6.46, "asymmetry": 0.12, "Vzz_axis": "along c (towards a neighbouring Rh)"}}, "mean_isomer_shift_mm_per_s": 1.7}, "structure": {"cell": {"a": 4.366, "c": 10.96}, "sites": [["La", "2g", 0, 0.5, 0.2601], ["Rh", "1a", 0, 0, 0], ["Rh", "1b", 0.5, 0.5, 0], ["Rh", "2g", 0, 0.5, 0.6319], ["Cu", "1c", 0.5, 0.5, 0.5], ["Sn", "1d", 0, 0, 0.5], ["Sn", "2g", 0, 0.5, 0.8706]], "relaxed_in": "r²SCAN", "starting_structure": "a calculated one from the Alexandria database"}, "ground_state": {"method": "r²SCAN", "program": "dft", "energy_above_hull_meV_per_atom": 46, "magnetic_order": "none"}, "notes_on_the_results": {"notes": ["By Löwdin's projections, Sn1's valence shell holds 1.38 s and 2.82 p electrons, of which the p orbital along the axis of Vzz holds 0.97 electrons, and the two across it 0.93 each on average; Sn2's valence shell holds 1.34 s and 2.81 p electrons, of which the p orbital along the axis of Vzz holds 0.97 electrons, and the two across it 0.92 each on average. These counts move charge from anions to cations, so they compare only between sites with like neighbours, and to about 0.03 electron. In our tests an imbalance of under 0.2 electron followed the gradient poorly. In a few test crystals an s electron was worth about +3.6 mm/s of shift, and a p electron −0.4."]}, "run_times": {"this_property": ["r²SCAN single point with electric field gradients, 2 runs (10 atoms): 19 s (968 k-points) and 56 s (1,960 k-points) on 16 vCPUs (Intel Xeon).", "r²SCAN single point (10 atoms, 432 k-points): 66 s on 4 vCPUs (Intel Xeon).", "Together these used 24 vCPU-minutes."]}}